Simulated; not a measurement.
{"formula": "HgSc2Se4", "space_group": "Fd-3m", "property": "Bader charges", "method": {"name": "r²SCAN+rVV10, with Bader's analysis of the density", "program": "our DFT code", "known_error": "In our tests on over 100 crystals, our DFT code's and VASP's mean charges of an element differed by 0.01 e in the median, and by about 0.3 e at most, in perchlorates, where our DFT code's match a calculation with all the electrons."}, "notes": ["A Bader charge is not an oxidation state: in a salt it's usually smaller, and in an alloy it also counts how the atoms share the space.", "Our own script averages the atoms' charges, and gives any maximum of the density on a bond between two like atoms of a non-metal or metalloid to those atoms.", "The values leave out spin–orbit coupling."], "caution": "The crystal's structure or ground state is in some doubt; see the notes after the results.", "values": {"mean_charges_e": {"Hg": 0.51, "Sc": 1.82, "Se": -1.03}, "mean_basin_volumes_Å3": {"Hg": 26.5, "Sc": 10.8, "Se": 32.5}}, "structure": {"origin_choice": 2, "cell": {"a": 11.249}, "sites": [["Hg", "8a", 0.125, 0.125, 0.125], ["Sc", "16d", 0.5, 0.5, 0.5], ["Se", "32e", 0.2603, 0.2603, 0.2603]], "relaxed_in": "r²SCAN+rVV10", "starting_structure": "a calculated one from the Open Quantum Materials Database"}, "ground_state": {"method": "r²SCAN+rVV10", "program": "our DFT code", "energy_above_hull_meV_per_atom": 11, "magnetic_order": "none"}, "notes_on_the_results": {"notes": ["The remaining notes are on the crystal's structure and ground state.", "In r²SCAN+rVV10, a gap as narrow as this crystal's is often half the real one, or less."]}, "run_times": {"this_property": ["Our DFT code, r²SCAN+rVV10 single point with Bader charges (14 atoms, 7×7×7 k-mesh): 48 s on 4 vCPUs (Intel Xeon)."]}}